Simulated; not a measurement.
{"formula": "CaHg3Cl8", "space_group": "Cm", "property": "electric field gradients and quadrupole couplings", "method": {"name": "r²SCAN+rVV10", "program": "dft", "known_error": "These runs use's own PAW data, which differ from the ground state's."}, "notes": ["The gradients are for atoms at rest. Vzz is the tensor's principal value of largest size. A coupling is the size of eQVzz/h, for the isotope's tabulated quadrupole moment Q (Stone, IAEA, INDC(NDS)-0833, 2021). A site's number counts its element's sites in the structure's order.", "Spin–orbit coupling is left out, which can move the gradients at and beside Hg. In our tests it moved some heavy elements' by next to nothing, and Bi's in Bi₂Se₃ by over half.", "The remaining notes are on the crystal's structure and ground state.", "The gap of a halide in r²SCAN+rVV10 is typically 25 to 35% too narrow, by our tests."], "caution": "Some of these results are doubtful; see the notes after them.", "values": {"sites": {"Ca": {"Vzz_1e21_V_per_m2": -2.69, "asymmetry": 0.75, "isotope": "43Ca", "quadrupole_coupling_size_MHz": 2.65, "highest_NQR_line_MHz": 0.534}, "Hg1": {"Vzz_1e21_V_per_m2": -27.2, "asymmetry": 0.99, "isotope": "201Hg", "quadrupole_coupling_size_MHz": 255, "highest_NQR_line_MHz": 147}, "Hg2": {"Vzz_1e21_V_per_m2": -26.8, "asymmetry": 0.13, "Vzz_axis": "towards a neighbouring Cl", "isotope": "201Hg", "quadrupole_coupling_size_MHz": 250, "highest_NQR_line_MHz": 126}, "Hg3": {"Vzz_1e21_V_per_m2": -34.6, "asymmetry": 0.51, "Vzz_axis": "towards a neighbouring Cl", "isotope": "201Hg", "quadrupole_coupling_size_MHz": 324, "highest_NQR_line_MHz": 169}, "Cl1": {"Vzz_1e21_V_per_m2": 18.2, "asymmetry": 0.21, "isotope": "35Cl", "quadrupole_coupling_size_MHz": 35.9, "highest_NQR_line_MHz": 18.1}, "Cl2": {"Vzz_1e21_V_per_m2": 12.5, "asymmetry": 0.26, "isotope": "35Cl", "quadrupole_coupling_size_MHz": 24.8, "highest_NQR_line_MHz": 12.5}, "Cl3": {"Vzz_1e21_V_per_m2": 16.6, "asymmetry": 0.88, "isotope": "35Cl", "quadrupole_coupling_size_MHz": 32.8, "highest_NQR_line_MHz": 18.4}, "Cl4": {"Vzz_1e21_V_per_m2": 17.3, "asymmetry": 0.82, "isotope": "35Cl", "quadrupole_coupling_size_MHz": 34.2, "highest_NQR_line_MHz": 18.9}, "Cl5": {"Vzz_1e21_V_per_m2": 9.18, "asymmetry": 0.75, "isotope": "35Cl", "quadrupole_coupling_size_MHz": 18.1, "highest_NQR_line_MHz": 9.88}, "Cl6": {"Vzz_1e21_V_per_m2": 12.8, "asymmetry": 0.7, "isotope": "35Cl", "quadrupole_coupling_size_MHz": 25.3, "highest_NQR_line_MHz": 13.6}, "Cl7": {"Vzz_1e21_V_per_m2": 8.07, "asymmetry": 0.02, "isotope": "35Cl", "quadrupole_coupling_size_MHz": 15.9, "highest_NQR_line_MHz": 7.97}, "Cl8": {"Vzz_1e21_V_per_m2": 6.84, "asymmetry": 0.69, "isotope": "35Cl", "quadrupole_coupling_size_MHz": 13.5, "highest_NQR_line_MHz": 7.27}}}, "structure": {"cell": {"a": 18.546, "b": 5.531, "c": 7.918, "beta": 108.12}, "sites": [["Ca", "2a", 0, 0, 0], ["Hg", "2a", 0.0217, 0, 0.5332], ["Hg", "2a", 0.3512, 0, 0.0581], ["Hg", "2a", 0.3622, 0, 0.557], ["Cl", "2a", 0.0964, 0, 0.3319], ["Cl", "2a", 0.1089, 0, 0.8497], ["Cl", "2a", 0.2649, 0, 0.2318], ["Cl", "2a", 0.2723, 0, 0.7187], ["Cl", "2a", 0.4754, 0, 0.9782], ["Cl", "2a", 0.4758, 0, 0.4617], ["Cl", "2a", 0.8817, 0, 0.128], ["Cl", "2a", 0.9039, 0, 0.6435]], "relaxed_in": "r²SCAN+rVV10", "starting_structure": "a calculated one from the Alexandria database"}, "ground_state": {"method": "r²SCAN+rVV10", "program": "dft", "energy_above_hull_meV_per_atom": 85, "magnetic_order": "none"}, "notes_on_the_results": {"notes": ["We haven't compared a gradient at Hg1, Hg2 and Hg3 with measurement, so the known error doesn't cover it.", "Where the asymmetry is near 1, Vzz's sign and axis say little."]}, "run_times": {"this_property": ["r²SCAN+rVV10 single point with electric field gradients (12 atoms, 120 k-points): 31 s on 4 vCPUs (Intel Xeon)."]}}